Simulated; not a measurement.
{"formula": "KIn5S8", "space_group": "C2/m", "property": "orbital make-up of the electronic states", "method": {"name": "r²SCAN, with Löwdin's projections of the states", "program": "our DFT code", "known_error": "In our tests on 61 crystals, our DFT code and VASP agreed within 0.05 eV on a centre and 1 point on a share nine times in ten, but another choice of orbitals often changes a share by 10 to 60% of itself, and typically moves a centre by 0.1 eV, or by 0.3 for an early metal's d and 0.7 for a metal's p."}, "notes": ["Our DFT code projects the states on free atoms' orbitals, made orthogonal by Löwdin's method, and our own script averages over energy, so counts and shares are approximate.", "A shell's centre is the mean energy of the middle 80% of its filled states, over all its element's atoms, and its marks are the means around their 10% and 90% points. Its count includes its share of the bonds, so a formally empty shell has one too.", "Energies are from the valence-band top, and states are counted down to −17 eV. A shell may have gaps between its marks, so its centre is a mean and needn't be a level. Weight in a distant band can pull a mark far out, and the centre too.", "The shares of the highest filled and the lowest empty state are means over any states that are degenerate with them. Those within 0.3 eV can differ, since a flatter band nearby can outweigh that state.", "The rest of the states lies in shells that aren't named, such as most elements' outer s, or in no orbital, as between the atoms. Most metals' empty p shells aren't projected on, so their neighbours' counts and shares take in part of that weight.", "These states are calculated without spin–orbit coupling, which would split In 5p.", "The remaining notes are on the crystal's structure and ground state.", "The gap in r²SCAN is typically 20 to 30% too narrow, by our tests."], "values": {"filled_shells": {"K 3p": {"electrons_per_atom": 6.0, "centre_eV": -13.32, "lower_mark_eV": -13.4, "upper_mark_eV": -13.2}, "In 5s": {"electrons_per_atom": 0.9, "centre_eV": -5.6, "lower_mark_eV": -12.3, "upper_mark_eV": -3.1}, "In 5p": {"electrons_per_atom": 1.5, "centre_eV": null, "lower_mark_eV": null, "upper_mark_eV": -1.3}, "S 3p": {"electrons_per_atom": 4.7, "centre_eV": -1.92, "lower_mark_eV": -4.7, "upper_mark_eV": -0.4}}, "shares_within_0.3_eV_of_the_valence_band_top_percent": {"S 3p": 96, "In 5p": 1, "the rest": 2}, "shares_within_0.3_eV_of_the_conduction_band_bottom_percent": {"In 5s": 45, "S 3p": 23, "In 5p": 6, "the rest": 25}, "shares_of_the_highest_filled_state_percent": {"S 3p": 98, "the rest": 2}, "shares_of_the_lowest_empty_state_percent": {"In 5s": 46, "S 3p": 13, "In 5p": 5, "the rest": 36}}, "structure": {"cell": {"a": 19.099, "b": 3.878, "c": 9.316, "beta": 103.46}, "sites": [["K", "2a", 0, 0, 0], ["In", "2d", 0, 0.5, 0.5], ["In", "4i", 0.145, 0, 0.4091], ["In", "4i", 0.2129, 0, 0.8379], ["S", "4i", 0.0857, 0, 0.6241], ["S", "4i", 0.2618, 0, 0.3454], ["S", "4i", 0.3355, 0, 0.0251], ["S", "4i", 0.4315, 0, 0.7159]], "relaxed_in": "r²SCAN", "starting_structure": "a calculated one from the Materials Project"}, "ground_state": {"method": "r²SCAN", "program": "our DFT code", "energy_above_hull_meV_per_atom": 0, "magnetic_order": "none"}, "notes_on_the_results": {"notes": ["Part of In 5p lies far down, among the s bands, which pull its lower mark down to −12.5 eV, and can pull its centre too, which comes out at −5.62 eV, so neither is given as a value.", "The highest energy at which K 3p holds most of the states is −13.17 eV, with no empty range between that and the next filled states."]}, "run_times": {"this_property": ["Our DFT code, r²SCAN single point with density of states (14 atoms, 147 k-points, 1,350-point k-mesh for the density of states): 50 s on 16 vCPUs (AMD EPYC)."]}}